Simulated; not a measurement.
{"property": "core-level binding energies and their shifts (XPS)", "surface": "bare Cu(110)", "species": "What this step leaves on the surface.", "step": "Dissociative adsorption, on bare Cu(110): SiH₂Cl₂ dissociates at its bond to Cl", "equation": "SiH₂Cl₂ → SiH₂Cl* + Cl*", "notation": "A star marks what is bound to the surface.", "molecules": ["SiH₂Cl₂, dichlorosilane (DCS)"], "structure_from": "r²SCAN+rVV10 in our DFT code relaxed it, after a search with a learned potential. In that functional the step's energy is -2.17 eV, where a negative one is downhill. That doesn't show that the step occurs, and the product may have lower forms.", "series": ["Core levels after a step on several surfaces: SiH₂Cl₂ dissociates at its bond to Cl, changing the surface"], "slab": "The slab was cut from the bulk crystal, with 6 atomic layers. The lowest 2 are held at the bulk's places. Here its cell has 72 Cu, Si, 2 H and 2 Cl in all, on 1.08 nm², which makes 0.93 of the added species per nm².", "definition": "A binding energy is the energy that takes one electron out of that atom's core shell, with the other electrons relaxed and the nuclei held, as in the main line of an X-ray photoelectron spectrum (XPS). It counts from the Fermi level. For a shift from a gas, the clean face's work function is added. A shift is this line less the other, so that a positive one is a higher binding energy. Its initial-state part is the change in the depth of the shell's Kohn–Sham level without a hole, and its final-state part is the rest, which is negative where the hole is better screened. Satellites, multiplets and vibrations are left out.", "method": "Plane-wave PAW DFT in VASP 6.6.1, in r²SCAN, RPBE and PBEsol, all on that one structure, with a cutoff of 450 eV, real-space projectors, Gaussian smearing of 0.15 eV, a shifted 4×4 mesh, and the Coulomb kernel cut off across the vacuum. The PAW files are Cu, Si_GW, H and Cl_GW. Each energy is the difference of two self-consistent total energies, with and without the hole (ΔSCF). The hole is spherical and has no spin, and the rest of the core is frozen. The runs have no spin. The electron goes to the Fermi level. Our own classical correction, for a charge and its mirror image with the calculated dipole, takes out the repulsion of the hole's periodic images. Charges are Bader's, from critic2, and count the hole's own. They're only a rough guide to a shift, since a hole makes its atom's basin swell, and the border between two atoms of one element moves easily. So a species' gain of Bader electrons overstates what the hole draws from the slab, most of all where its atom is bonded to the surface. A bond here is a distance within about 0.4 Å of the sum of two covalent radii. For H that is 0.3 Å, so a line's fragment may be named without an H that bridges to the surface.", "scale": "The calculation gives only differences, so each functional is made to match one measured line of each element, which no shift depends on: Si 2p3/2 at 107.1 eV in SiH4 gas (our estimate from the 107.3 eV that Ozaki et al., 2016 give for Si 2p, which we take for the doublet's centre); Cl 2p3/2 at 207.39 eV in HCl gas (as given by Beach, 1985); Cu 2p3/2 at 932.7 eV from the Fermi level in copper (as given by the X-Ray Data Booklet).", "known_errors": "Our lab check was on faces of metals, clean and with atoms or small molecules. r²SCAN missed 19 measured shifts of the substrate's own top atoms by 0.07 eV on average, or 20% of their mean size (RPBE by 0.06 eV and PBEsol by 0.06 eV), and by 0.1 at most, and had the right sign in 15 of the 15 of 0.2 eV or more. It missed 34 binding energies by 0.20 eV on average, or 0.05% (RPBE by 0.26 eV and PBEsol by 0.27 eV), and by 0.7 at most. In a change of those from one species or surface to another it missed by 0.29 eV, or 23% of the changes' mean size. That met our own marks. It had no case like this one, with such a species on this sort of substrate, so these values' errors may be larger. On the molecules by which we chose the PAW files, r²SCAN's shifts differed on average from those of all-electron PySCF, whose whole core relaxes, by 0.18 eV for Si (7%; 6 molecules; 0.11 eV in the final-state part alone), 0.09 eV for Cl (3%; 7 molecules; 0.03 eV in the final-state part alone) and 0.09 eV for Cu (16%; 3 molecules; 0.10 eV in the final-state part alone). In tests on Al, Cu or Ru, a line moved by 0.02 eV on average and 0.07 at most with the holes twice as far apart, at the same coverage (6 holes, in PBEsol); by 0.01 eV on average and 0.02 at most with a finer k-mesh (6 holes, in PBEsol); by 0.04 eV on average and 0.14 at most with a cutoff of 600 eV and exact projectors (6 holes, in r²SCAN). At the top of a tall species the holes' distance moved one by 0.11 eV. No thicker slab of a metal was tested. No shift of a surface species from a free molecule was checked against measurements, and such a one also has the error of the face's vacuum level. The lines are for this coverage, and include the field of the species in the other cells. In three PBEsol tests outside metals, a quarter of the coverage moved a line by 0.14 to 0.37 eV, or 14 to 27% of the species' change to the vacuum level. A line also depends on its structure: bonds 0.02 Å shorter moved one molecule's Hf 4f by 0.22 eV.", "doubts_on_the_structure": ["Each line's atom is described by its bonds in the structure that was used."], "substrate": {"about": "Its own lines are of a hole in a supercell of 64 atoms of the bulk crystal, at the slab's calculated lattice. The scales' crystals have lattices of their own, so even a pure metal's line can differ a little from the one that sets its scale.", "binding_energy_eV": {"Cu 2p3/2": {"r²SCAN": 932.8, "RPBE": 932.81, "PBEsol": 932.81}}, "clean_face's_work_function_eV": {"r²SCAN": 4.47, "RPBE": 4.26, "PBEsol": 4.56}, "work_function_with_the_species_in_r²SCAN_eV": 4.95}, "lines": [{"line": "Si 2p3/2", "atom": "Si1", "which_is": "Si in ClH2Si, bonded to 2 H and Cl, and to 5 Cu of the surface", "atoms_like_it_with_itself": 1, "bond_lengths_ang": {"H": [1.62, 1.62], "Cl": [2.08], "surface Cu": [2.34, 2.34, 2.37, 2.66, 2.66]}, "height_over_the_clean_face's_outermost_heavy_atom_ang": 1.2, "binding_energy_eV": {"r²SCAN": 100.69, "RPBE": 100.68, "PBEsol": 100.7}, "shifts": [{"from": "free SiH2Cl2's Si bonded to 2 H and 2 Cl", "eV": {"r²SCAN": -3.69, "RPBE": -3.75, "PBEsol": -3.48}, "initial-state_part_in_r²SCAN_eV": -0.21, "final-state_part_in_r²SCAN_eV": -3.48}], "in_r²SCAN": {"bader_charge_without_and_with_the_hole_e": [1.64, 0.68], "species'_gain_of_bader_electrons_with_the_hole": 1.11, "correction_for_the_hole's_images_already_included_eV": 0.0}}, {"line": "Cl 2p3/2", "atom": "Cl2", "which_is": "Cl, bonded to 2 Cu of the surface", "atoms_like_it_with_itself": 1, "bond_lengths_ang": {"surface Cu": [2.24, 2.24]}, "height_over_the_clean_face's_outermost_heavy_atom_ang": 1.9, "binding_energy_eV": {"r²SCAN": 198.03, "RPBE": 198.1, "PBEsol": 198.09}, "shifts": [{"from": "free SiH2Cl2's Cl bonded to Si", "eV": {"r²SCAN": -3.95, "RPBE": -4.02, "PBEsol": -3.81}, "initial-state_part_in_r²SCAN_eV": -0.84, "final-state_part_in_r²SCAN_eV": -3.11}], "in_r²SCAN": {"bader_charge_without_and_with_the_hole_e": [-0.56, -0.01], "species'_gain_of_bader_electrons_with_the_hole": 0.5, "correction_for_the_hole's_images_already_included_eV": -0.02}}, {"line": "Cl 2p3/2", "atom": "Cl3", "which_is": "Cl in ClH2Si, bonded to Si", "atoms_like_it_with_itself": 1, "bond_lengths_ang": {"Si": [2.08]}, "height_over_the_clean_face's_outermost_heavy_atom_ang": 2.9, "binding_energy_eV": {"r²SCAN": 198.99, "RPBE": 198.99, "PBEsol": 198.95}, "shifts": [{"from": "free SiH2Cl2's Cl bonded to Si", "eV": {"r²SCAN": -2.99, "RPBE": -3.13, "PBEsol": -2.95}, "initial-state_part_in_r²SCAN_eV": -0.24, "final-state_part_in_r²SCAN_eV": -2.75}], "in_r²SCAN": {"bader_charge_without_and_with_the_hole_e": [-0.75, -0.08], "species'_gain_of_bader_electrons_with_the_hole": 0.65, "correction_for_the_hole's_images_already_included_eV": -0.05}}, {"line": "Cu 2p3/2", "atom": "Cu4", "which_is": "surface Cu bonded to H and 7 Cu, and to Si of the species", "atoms_like_it_with_itself": 2, "bond_lengths_ang": {"H": [1.68], "Cu": "2.47 to 2.55", "species Si": [2.34]}, "height_over_the_clean_face's_outermost_heavy_atom_ang": 0.1, "binding_energy_eV": {"r²SCAN": 933.06, "RPBE": 933.06, "PBEsol": 933.07}, "shifts": [{"from": "the substrate's own line", "eV": {"r²SCAN": 0.26, "RPBE": 0.25, "PBEsol": 0.26}, "initial-state_part_in_r²SCAN_eV": 0.21, "final-state_part_in_r²SCAN_eV": 0.05}], "in_r²SCAN": {"bader_charge_without_and_with_the_hole_e": [0.06, 0.54], "correction_for_the_hole's_images_already_included_eV": 0.0}}, {"line": "Cu 2p3/2", "atom": "Cu5", "which_is": "surface Cu bonded to 11 Cu, and to Si of the species", "atoms_like_it_with_itself": 1, "bond_lengths_ang": {"Cu": "2.45 to 2.56", "species Si": [2.37]}, "height_over_the_clean_face's_outermost_heavy_atom_ang": -1.2, "binding_energy_eV": {"r²SCAN": 933.09, "RPBE": 933.09, "PBEsol": 933.1}, "shifts": [{"from": "the substrate's own line", "eV": {"r²SCAN": 0.29, "RPBE": 0.28, "PBEsol": 0.29}, "initial-state_part_in_r²SCAN_eV": 0.39, "final-state_part_in_r²SCAN_eV": -0.1}], "in_r²SCAN": {"bader_charge_without_and_with_the_hole_e": [-0.01, 0.53], "correction_for_the_hole's_images_already_included_eV": 0.0}}, {"line": "Cu 2p3/2", "atom": "Cu6", "which_is": "surface Cu bonded to 7 Cu, and to Si of the species", "atoms_like_it_with_itself": 2, "bond_lengths_ang": {"Cu": "2.45 to 2.55", "species Si": [2.66]}, "height_over_the_clean_face's_outermost_heavy_atom_ang": 0.0, "binding_energy_eV": {"r²SCAN": 932.59, "RPBE": 932.59, "PBEsol": 932.57}, "shifts": [{"from": "the substrate's own line", "eV": {"r²SCAN": -0.21, "RPBE": -0.22, "PBEsol": -0.24}, "initial-state_part_in_r²SCAN_eV": -0.48, "final-state_part_in_r²SCAN_eV": 0.27}], "in_r²SCAN": {"bader_charge_without_and_with_the_hole_e": [0.03, 0.48], "correction_for_the_hole's_images_already_included_eV": 0.0}}, {"line": "Cu 2p3/2", "atom": "Cu7", "which_is": "surface Cu bonded to 7 Cu, and to Cl of the species", "atoms_like_it_with_itself": 2, "bond_lengths_ang": {"Cu": "2.48 to 2.57", "species Cl": [2.24]}, "height_over_the_clean_face's_outermost_heavy_atom_ang": 0.1, "binding_energy_eV": {"r²SCAN": 932.38, "RPBE": 932.39, "PBEsol": 932.39}, "shifts": [{"from": "the substrate's own line", "eV": {"r²SCAN": -0.42, "RPBE": -0.42, "PBEsol": -0.42}, "initial-state_part_in_r²SCAN_eV": -0.58, "final-state_part_in_r²SCAN_eV": 0.16}], "in_r²SCAN": {"bader_charge_without_and_with_the_hole_e": [0.21, 0.69], "correction_for_the_hole's_images_already_included_eV": 0.0}}], "agreement_of_the_functionals": {"shifts_whose_sign_they_agree_on": 7, "shifts_whose_sign_they_disagree_on": 0, "their_mean_span": "0.10 eV, or 6% of the shifts' mean size"}, "clean_face's_top_atoms'_binding_energies_in_r²SCAN_eV": ["Cu bonded to 7 Cu, 0.0 Å deep: 932.38", "Cu bonded to 11 Cu, 1.1 Å deep: 932.71", "Cu bonded to 12 Cu, 2.5 Å deep: 932.77"], "structure": {"about": "In Å, with z along the outward normal. The atoms with lines are numbered, and the rest of the species and the slab's nearest atoms follow.", "cell_ang": [[10.07, 0.0, 0.0], [0.0, 10.681, 0.0], [0.0, 0.0, 20.0]], "atoms": ["Si1 0.00 0.00 0.00", "Cl2 2.19 -5.33 0.74", "Cl3 -1.24 0.00 1.67", "Cu4 0.95 1.82 -1.12", "Cu5 -0.36 0.00 -2.34", "Cu6 -1.60 -1.76 -1.18", "Cu7 3.47 -5.34 -1.09", "H 1.08 -1.14 0.41", "H 1.08 1.14 0.41", "Cu 0.95 -1.82 -1.12", "Cu 0.90 -5.34 -1.10", "Cu -1.60 1.76 -1.18", "Cu -1.60 -1.79 -3.64", "Cu -2.84 -3.55 -2.32", "Cu 2.18 3.57 -2.36", "Cu 4.70 -7.10 -2.33", "Cu 4.70 -3.58 -2.33", "Cu -2.88 0.00 -2.35", "Cu -0.33 3.57 -2.33", "Cu 0.92 1.79 -3.61", "Cu -0.33 -3.57 -2.33", "Cu 3.44 -5.34 -3.60", "Cu 5.98 -5.34 -1.19", "Cu -4.11 -1.79 -1.19", "Cu 3.46 1.79 -1.21", "Cu -0.33 0.00 -4.87", "Cu 2.18 -3.56 -2.36", "Cu -1.60 1.79 -3.64", "Cu 0.92 -1.79 -3.61", "Cu 2.20 0.00 -2.39", "Cu 3.46 -1.79 -1.21", "Cu -4.11 -1.79 -3.64", "Cu 3.45 1.79 -3.64"]}, "run_times": ["the ground state of a slab in VASP, in PBEsol and then RPBE and then r²SCAN (77 atoms): 2,577 s on 16 vCPUs (Intel Xeon).", "a core hole of a slab in VASP, in PBEsol and then RPBE and then r²SCAN, 7 runs (77 atoms): 1,555 to 2,879 s each on 16 vCPUs (AMD EPYC, Intel Xeon)."]}